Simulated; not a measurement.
{"formula": "Cu6AuSi2", "space_group": "C2/m", "property": "Bader charges", "method": {"name": "r²SCAN, with Bader's analysis of the density", "program": "our DFT code", "known_error": "In our tests on over 100 crystals, our DFT code's and VASP's mean charges of an element differed by 0.01 e in the median, and by about 0.3 e at most, in perchlorates, where our DFT code's match a calculation with all the electrons."}, "notes": ["Sites are numbered by element in the order of the structure's list, and are given only where an element's atoms differ by 0.05 e or more.", "A Bader charge is not an oxidation state: in a salt it's usually smaller, and in an alloy it also counts how the atoms share the space.", "Our own script averages the atoms' charges, and gives any maximum of the density on a bond between two like atoms of a non-metal or metalloid to those atoms.", "Electrons between the atoms, as in an electride, count as an atom's unless the density has a maximum there.", "The values leave out spin–orbit coupling."], "values": {"mean_charges_e": {"Cu": 0.05, "Au": -0.62, "Si": 0.17}, "charges_of_unlike_sites_e": {"Cu1": -0.07, "Cu2": 0.07, "Cu3": 0.14}, "mean_basin_volumes_Å3": {"Cu": 11.8, "Au": 19.7, "Si": 13.2}}, "structure": {"cell": {"a": 8.363, "b": 3.968, "c": 7.174, "beta": 100.73}, "sites": [["Cu", "4i", 0.1467, 0, 0.5706], ["Cu", "4i", 0.2939, 0, 0.9207], ["Cu", "4i", 0.4611, 0, 0.6619], ["Au", "2a", 0, 0, 0], ["Si", "4i", 0.2391, 0, 0.2717]], "relaxed_in": "r²SCAN", "starting_structure": "a calculated one from the Alexandria database"}, "ground_state": {"method": "r²SCAN", "program": "our DFT code", "energy_above_hull_meV_per_atom": 72, "magnetic_order": "none"}, "run_times": {"this_property": ["Our DFT code, r²SCAN single point with Bader charges (9 atoms, 784 k-points): 23 s on 16 vCPUs (AMD EPYC)."]}}